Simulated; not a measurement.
{"material": "amorphous Si₃N₄", "defect": "interstitial Pt", "method": "These results are calculated by density functional theory, in the hybrid HSE06 unless a key names another functional. The film is modelled by 6 periodic cells, with no surface, which were chosen from 32 for a low energy, a wide gap and few dangling bonds. First learned NEP potentials quenched them from the melt at about 20 K/ps and a chosen density, with springs against gas molecules, and the learned PET-MAD-S 1.6 annealed those. r²SCAN then aged each by keeping whichever of over 100 local disturbances lowered it, and r²SCAN+rVV10 relaxed it to zero stress. Plain r²SCAN then relaxed its atoms once more. Each site is a random hollow of a cell. The film only relaxes about the defect, and isn't melted or annealed with it, so an impurity that was there during growth may be bonded otherwise. The search can move the defect by a bond or more, and to another place at each charge. Our plane-wave PAW DFT code relaxed each charge at fixed volume and spin, first in r²SCAN (500 eV) from distorted starts and from the neighbouring charges' structures, and then in HSE06 (450 eV) from the best of those, and at some sites also from the bond that two holes make in the cell with nothing added, at Γ. Spin–orbit coupling and zero-point motion are left out. Charged cells have Kumagai and Oba's correction, and vertical levels that of Gake et al., both in our own code, with the film's dielectric constants from perturbation theory in r²SCAN, at Γ in one to three of its cells. A carrier that is trapped away from the defect gets a point charge of its own, even in a neutral cell. Where such a neutral has one pair and no spin, the defect's point charge is shifted by the dipole of the ions' moves. With a distant carrier the correction is rough, and can be off by more than the error stated below.", "known_error": "In our tests, mostly on vacancies, H and main-group guests in oxides and nitrides, a site's thermodynamic level in HSE06 moved by 0.05 eV in VASP at the same structures (root mean square), by 0.2 in a cell four times as large, and by 0.2 with 60% more starts, which moved a mean of six sites by 0.1. Most hardly moved, and a few by 1 eV or more. Those starts moved HSE06's vertical levels by 0.4 eV, and formation energies in both HSE06 and r²SCAN by 0.2, apart from two sites in Si₃N₄. Where we compared them, HSE06's gaps of such cells lay from about 1.5 eV under measured ones (SiO₂ and AlN) to about 1 over (Nb₂O₅), so whether a level near an edge is in a real film's gap isn't settled.", "check_against_measurements": "We found no measured level of an identified defect in an amorphous nitride. In HSE06, eleven vertical levels in amorphous oxides were 0.9 eV from measured absorption, photoemission and detrapping energies (root mean square), which misses our bar of 0.6, though an absorption also has the attraction that these leave out. The error in a change was 1.2 eV, against 2.1 for predicting none. HSE06's thermodynamic levels in two silicate glasses failed against redox potentials in melts: under 80% of pairs were in order, and changes were worse than predicting none. A melt compensates each charge and these cells don't, and the errors follow the defect's charge, by about 1 eV for each unit.", "definitions": "A level is the Fermi level at which two relaxed charges are equal in energy, whatever barrier lies between them. A vertical level keeps the atoms of its first charge, and has no attraction between electron and hole. Each method's edges are its own highest filled and lowest empty levels of the same cell with nothing added. They can be tail states, and they and the film's own traps can lie on the miscoordinated atoms that a fast quench leaves. U is the level at which a charge gains an electron less that at which it loses one. It is given only at sites where every carrier is on or beside the defect, and the spin on the Pt changes in both steps with no bond between anions made or broken, so its mean needn't be the difference of the mean levels. A carrier counts as spread if under about half of it lies in a sphere of 15 atoms' volume. So small a cell can't hold a shallow, hydrogen-like state. A state with no unpaired electron is spin-restricted. Some vertical levels' final states were also tried with two unpaired electrons, of parallel or opposed spins, and the lowest that is on or beside the defect counts. Each method has its own state of each charge, which is the lowest that it found before any correction, except that one with a spread carrier has to be 0.7 eV lower to count, and one with a carrier trapped elsewhere 0.5 eV. Charges that weren't tried can be lower, as the film itself can trap further carriers. A bond is any contact within 0.45 Å of the covalent radii's sum that no third atom bridges at over 80°. But two cations, or two anions, that have two N or O neighbours in common count as bonded only if they share a filled orbital near the gap. Formation energies have the Fermi level at the method's own valence edge, and exchange atoms with fcc Pt. They leave out what the glass itself gained, where undoing the defect shows a gain. If the Pt held all the change, its formal valence would be the charge. An atom's spin or share is that in its Voronoi cell. Where a state lists contacts between the film's cations, two that have an N or O neighbour in common appear only if they share a filled orbital near the gap. A real bond can be missing from that list.", "charges_tried": ["+3", "+2", "+1", "0", "−1"], "charges_left_out_as_too_large_for_the_cell": ["+4"], "site": "1 of 6", "place_angstrom": [7.5, 1.8, 4.25], "the_host_cells_atoms_by_number_of_bonds_in_r2scan": {"N": {"2": 2, "3": 59, "4": 3}, "Si": {"4": 47, "5": 1}}, "structure_before_relaxing_made_from_the_r2scan_host": {"lattice_angstrom": [[10.575, -0.064, 0.261], [-0.064, 10.598, 0.263], [0.263, 0.264, 11.013]], "positions_angstrom": {"N1": [5.86, 10.84, 11.1], "N2": [1.04, 10.21, 10.11], "N3": [1.37, 6.85, 0.72], "N4": [6.43, 2.37, 1.78], "N5": [6.8, 9.66, 8.43], "N6": [8.39, 6.2, 10.45], "N7": [9.11, 1.7, 3.11], "N8": [3.41, 5.21, 10.64], "N9": [2.42, 2.71, 6.55], "N10": [6.67, 8.37, 11.04], "N11": [2.14, 8.82, 8.37], "N12": [4.31, 4.57, 7.54], "N13": [10.57, 7.93, 3.21], "N14": [2.46, 6.14, 8.75], "N15": [5.8, 4.85, 0.33], "N16": [7.61, 4.13, 3.67], "N17": [10.26, 10.36, 1.89], "N18": [6.0, 1.8, 7.98], "N19": [4.03, 0.7, 6.29], "N20": [7.78, 2.88, 6.27], "N21": [1.61, 2.52, 3.01], "N22": [7.38, 2.46, 10.07], "N23": [0.66, 5.0, 5.82], "N24": [8.38, 9.47, 3.97], "N25": [6.26, 0.21, 5.34], "N26": [8.85, 6.24, 7.53], "N27": [10.48, 2.3, 5.57], "N28": [8.78, 1.52, 8.12], "N29": [8.35, 6.68, 4.36], "N30": [3.2, 0.76, 8.81], "N31": [2.04, 1.33, 0.42], "N32": [7.31, 10.53, 1.84], "N33": [10.16, 8.44, 5.83], "N34": [1.06, 0.19, 6.83], "N35": [1.49, 5.61, 3.24], "N36": [4.04, 6.52, 1.69], "N37": [0.43, 5.0, 10.42], "N38": [5.37, 7.15, 4.33], "N39": [10.44, 2.09, 10.45], "N40": [3.53, 3.65, 1.97], "N41": [6.86, 6.54, 2.11], "N42": [10.54, 3.8, 8.13], "N43": [7.3, 8.27, 6.18], "N44": [0.49, 6.99, 7.58], "N45": [6.46, 5.39, 5.93], "N46": [9.54, 5.72, 2.01], "N47": [3.12, 4.54, 4.73], "N48": [3.68, 8.89, 10.78], "N49": [2.29, 3.32, 9.22], "N50": [8.63, 10.54, 10.34], "N51": [7.07, 4.43, 8.45], "N52": [9.64, 9.11, 8.41], "N53": [4.94, 8.86, 2.1], "N54": [4.69, 2.59, 10.42], "N55": [8.99, 0.14, 5.95], "N56": [4.15, 0.78, 2.23], "N57": [5.3, 2.98, 5.49], "N58": [2.66, 7.0, 5.89], "N59": [3.76, 9.32, 4.57], "N60": [6.28, 6.78, 8.38], "N61": [2.3, 9.06, 2.24], "N62": [4.75, 8.52, 6.75], "N63": [8.3, 3.71, 0.99], "N64": [0.56, 10.64, 4.13], "Si65": [5.8, 1.62, 9.67], "Si66": [0.72, 9.53, 2.73], "Si67": [7.63, 9.87, 5.49], "Si68": [2.42, 4.09, 3.21], "Si69": [3.72, 9.75, 2.94], "Si70": [4.95, 8.96, 0.35], "Si71": [2.12, 7.3, 7.59], "Si72": [2.7, 9.78, 9.67], "Si73": [0.77, 0.85, 11.01], "Si74": [4.17, 4.9, 0.93], "Si75": [7.39, 2.81, 8.03], "Si76": [10.58, 10.13, 5.98], "Si77": [6.89, 6.89, 5.23], "Si78": [8.92, 1.62, 9.87], "Si79": [9.34, 8.07, 4.35], "Si80": [0.84, 3.38, 6.35], "Si81": [9.26, 5.02, 0.46], "Si82": [5.87, 5.29, 7.54], "Si83": [10.4, 5.42, 7.49], "Si84": [5.35, 7.23, 2.63], "Si85": [7.79, 5.95, 8.82], "Si86": [7.97, 2.89, 2.5], "Si87": [0.63, 3.56, 9.45], "Si88": [6.81, 3.87, 5.22], "Si89": [6.26, 8.34, 7.6], "Si90": [1.91, 5.74, 4.95], "Si91": [9.7, 7.76, 7.34], "Si92": [5.56, 1.5, 6.33], "Si93": [8.32, 10.19, 8.65], "Si94": [6.71, 3.36, 0.37], "Si95": [8.81, 0.06, 2.5], "Si96": [3.34, 4.7, 8.97], "Si97": [7.46, 9.94, 11.36], "Si98": [8.1, 5.7, 3.0], "Si99": [3.16, 2.06, 9.98], "Si100": [0.45, 6.52, 2.19], "Si101": [6.74, 6.39, 0.4], "Si102": [1.89, 6.0, 10.43], "Si103": [9.05, 1.78, 6.37], "Si104": [2.88, 2.01, 1.82], "Si105": [3.81, 3.69, 6.05], "Si106": [0.2, 1.76, 3.68], "Si107": [4.66, 10.0, 5.84], "Si108": [2.61, 1.06, 7.12], "Si109": [0.65, 9.73, 8.48], "Si110": [2.79, 7.73, 1.17], "Si111": [4.08, 7.78, 5.33], "Si112": [5.81, 0.81, 1.54], "Pt113": [7.5, 1.8, 4.25]}}, "gap_in_hse06_ev": 4.44, "gap_in_r2scan_ev": 3.48, "levels": [{"charges": "+3/+2", "above_valence_edge_in_hse06_ev": null, "below_conduction_edge_in_hse06_ev": null, "notes_on_hse06": ["Here there is no value, as our model of point charges can't reliably place the carriers of charge +3."]}, {"charges": "+2/+1", "above_valence_edge_in_hse06_ev": 0.64, "below_conduction_edge_in_hse06_ev": 3.8, "above_valence_edge_in_r2scan_ev": 0.04}, {"charges": "+1/0", "above_valence_edge_in_hse06_ev": 1.02, "below_conduction_edge_in_hse06_ev": 3.42, "above_valence_edge_in_r2scan_ev": 0.33}, {"charges": "0/−1", "above_valence_edge_in_hse06_ev": 3.82, "below_conduction_edge_in_hse06_ev": 0.62, "above_valence_edge_in_r2scan_ev": 3.03}], "vertical_levels": [{"from_charge": "+2", "to_charge": "+1", "above_valence_edge_in_hse06_ev": 1.69, "below_conduction_edge_in_hse06_ev": 2.75}, {"from_charge": "+1", "to_charge": "+2", "above_valence_edge_in_hse06_ev": -0.22, "below_conduction_edge_in_hse06_ev": 4.66, "notes_on_hse06": ["Here it lies within the valence band."]}, {"from_charge": "+1", "to_charge": "0", "above_valence_edge_in_hse06_ev": 2.31, "below_conduction_edge_in_hse06_ev": 2.13}, {"from_charge": "0", "to_charge": "+1", "above_valence_edge_in_hse06_ev": 0.11, "below_conduction_edge_in_hse06_ev": 4.33}, {"from_charge": "−1", "to_charge": "0", "above_valence_edge_in_hse06_ev": 2.39, "below_conduction_edge_in_hse06_ev": 2.04}], "u_by_charge_in_hse06_ev": {"+1": 0.38, "0": 2.8}, "states_in_hse06": [{"charge": "+3", "unpaired_electrons": 1, "carriers": "some trapped elsewhere in the film", "lowest_of_the_charges_tried_at_fermi_levels": "unknown, as one charge has no reliable energy", "bonds_of_the_added_Pt": "N at 2.06, N at 2.10, N at 2.47 Å", "new_bonds_between_anions": ["N14–N44 at 1.47 Å"], "atoms_with_most_spin": [{"atom": "Pt113", "spin": 0.69}, {"atom": "N4", "spin": 0.12, "from_the_added_atom_angstrom": 2.5, "bonds": "Si at 1.73, Si at 1.79, Si at 1.81, Pt at 2.47 Å"}], "trapped_pairs": [{"what": "two holes, in a new bond", "mainly_on": [{"atom": "N14", "from_the_added_atom_angstrom": 7.1, "bonds": "N at 1.47, Si at 1.79, Si at 1.80, Si at 1.86 Å"}, {"atom": "N44", "from_the_added_atom_angstrom": 7.5, "bonds": "N at 1.47, Si at 1.68, Si at 1.69 Å"}]}], "other_minima": [{"uncorrected_energy_over_this_in_hse06_ev": 0.39, "unpaired_electrons": 1}], "unpaired_electrons_tried_in_either_method": [1, 3], "starts": {"HSE06": 3, "r²SCAN": 27}, "largest_force_ev_per_angstrom": 0.023, "relaxed_positions_of_atoms_that_moved_over_0.15_angstrom": {"N8": [3.45, 5.43, 10.44], "N14": [2.11, 6.16, 8.73], "N26": [9.02, 6.31, 7.62], "N40": [3.37, 3.74, 1.79], "N43": [7.49, 8.24, 6.32], "N44": [0.88, 6.56, 8.03], "Si71": [2.21, 7.44, 7.47], "Si91": [9.16, 7.94, 7.12], "Pt113": [4.86, 1.94, 3.73]}}, {"charge": "+2", "unpaired_electrons": 0, "carriers": "on or beside the defect", "lowest_of_the_charges_tried_at_fermi_levels": "unknown, as one charge has no reliable energy", "formation_energy_in_r2scan_ev": 1.95, "correction_included_in_hse06_ev": 1.51, "bonds_of_the_added_Pt": "N at 2.02, N at 2.04, N at 2.18 Å", "other_minima": [{"uncorrected_energy_over_this_in_hse06_ev": 0.35, "unpaired_electrons": 0}, {"uncorrected_energy_over_this_in_hse06_ev": 0.79, "unpaired_electrons": 2}, {"uncorrected_energy_over_this_in_hse06_ev": 0.91, "unpaired_electrons": 0, "carriers": "some trapped elsewhere in the film"}], "unpaired_electrons_tried_in_either_method": [0, 2], "starts": {"HSE06": 4, "r²SCAN": 31}, "largest_force_ev_per_angstrom": 0.014, "relaxed_positions_of_atoms_that_moved_over_0.15_angstrom": {"N16": [7.42, 4.1, 3.63], "Pt113": [5.36, 3.73, 3.02]}}, {"charge": "+1", "unpaired_electrons": 1, "carriers": "on or beside the defect", "lowest_of_the_charges_tried_at_fermi_levels": "unknown, as one charge has no reliable energy", "formation_energy_in_r2scan_ev": 1.99, "correction_included_in_hse06_ev": 0.54, "bonds_of_the_added_Pt": "N at 2.06, N at 2.08 Å", "atoms_with_most_spin": [{"atom": "Pt113", "spin": 0.68}], "other_minima": [{"uncorrected_energy_over_this_in_hse06_ev": 0.14, "unpaired_electrons": 1}], "unpaired_electrons_tried_in_either_method": [1, 3], "starts": {"HSE06": 2, "r²SCAN": 22}, "largest_force_ev_per_angstrom": 0.019, "relaxed_positions_of_atoms_that_moved_over_0.15_angstrom": {"Pt113": [4.81, 1.89, 3.78]}}, {"charge": "0", "unpaired_electrons": 0, "carriers": "on or beside the defect", "lowest_of_the_charges_tried_at_fermi_levels": "unknown, as one charge has no reliable energy", "formation_energy_in_r2scan_ev": 2.32, "bonds_of_the_added_Pt": "N at 2.10, N at 2.14, Si at 2.27, N at 2.45 Å", "other_minima": [{"uncorrected_energy_over_this_in_hse06_ev": 0.11, "unpaired_electrons": 0}], "unpaired_electrons_tried_in_either_method": [0, 2], "starts": {"HSE06": 2, "r²SCAN": 21}, "largest_force_ev_per_angstrom": 0.018, "relaxed_positions_of_atoms_that_moved_over_0.15_angstrom": {"N32": [7.47, 10.46, 1.7], "Si112": [5.92, 0.6, 1.66], "Pt113": [5.99, 1.52, 3.73]}}, {"charge": "−1", "unpaired_electrons": 1, "carriers": "on or beside the defect", "lowest_of_the_charges_tried_at_fermi_levels": "unknown, as one charge has no reliable energy", "formation_energy_in_r2scan_ev": 5.34, "correction_included_in_hse06_ev": -0.15, "bonds_of_the_added_Pt": "N at 2.23, Si at 2.29, N at 2.32, N at 2.48, Si at 2.58, Si at 2.70 Å", "atoms_with_most_spin": [{"atom": "Pt113", "spin": 0.44}, {"atom": "N25", "spin": 0.13, "from_the_added_atom_angstrom": 2.3, "bonds": "Si at 1.73, Si at 1.75, Si at 1.79, Pt at 2.32 Å"}, {"atom": "N4", "spin": 0.13, "from_the_added_atom_angstrom": 2.5, "bonds": "Si at 1.69, Si at 1.72, Si at 1.80, Pt at 2.48 Å"}], "other_minima": [{"uncorrected_energy_over_this_in_hse06_ev": 0.09, "unpaired_electrons": 1}], "unpaired_electrons_tried_in_either_method": [1], "starts": {"HSE06": 2, "r²SCAN": 22}, "largest_force_ev_per_angstrom": 0.022, "relaxed_positions_of_atoms_that_moved_over_0.15_angstrom": {"N4": [6.42, 2.42, 1.59], "N25": [6.24, 0.12, 5.54], "N32": [7.45, 10.52, 1.75], "N57": [5.25, 2.94, 5.66], "Si92": [5.51, 1.44, 6.51], "Si112": [5.95, 0.78, 1.81], "Pt113": [5.84, 1.71, 3.9]}}]}